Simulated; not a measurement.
{"formula": "LaPt2Ge", "space_group": "Pnma", "property": "orbital make-up of the electronic states", "method": {"name": "r²SCAN, with Löwdin's projections of the states", "program": "our DFT code", "known_error": "In our tests on 61 crystals, our DFT code and VASP agreed within 0.05 eV on a centre and 1 point on a share nine times in ten, but another choice of orbitals often changes a share by 10 to 60% of itself, and typically moves a centre by 0.1 eV, or by 0.3 for an early metal's d and 0.7 for a metal's p."}, "notes": ["Our DFT code projects the states on free atoms' orbitals, made orthogonal by Löwdin's method, and our own script averages over energy, so counts and shares are approximate.", "A shell's centre is the mean energy of the middle 80% of its filled states, over all its element's atoms, and its marks are the means around their 10% and 90% points. Its count includes its share of the bonds, so a formally empty shell has one too.", "Energies are from the Fermi level, and states are counted down to −12 eV, or −17 for La 5d, Ge 4s and Ge 4p. A shell may have gaps between its marks, so its centre is a mean and needn't be a level. Weight in a distant band can pull a mark far out, and the centre too.", "Densities of states are of both spins, and are converged to about 5%, except beside narrow peaks and in dips. Those at the Fermi level are averaged over about 0.1 eV, so beside a steep edge they take in its tail.", "The rest of the states lies in shells that aren't named, such as most elements' outer s, or in no orbital, as between the atoms. Most metals' empty p shells aren't projected on, so their neighbours' counts and shares take in part of that weight.", "The d shell of La is wide enough to take in part of the neighbours' states, so its weight in the filled states and at the Fermi level can be too high.", "The f shell of La is empty in the free atom, so its count is mixed in from other states, and its weight in the filled states and at the Fermi level depends much on the projection.", "These states are calculated without spin–orbit coupling, which would split Pt 5d."], "caution": "The crystal's structure or ground state is in some doubt; see the notes after the results.", "values": {"filled_shells": {"La 5d": {"electrons_per_atom": 2.1, "centre_eV": -3.31, "lower_mark_eV": -7.2, "upper_mark_eV": -0.7}, "La 4f": {"electrons_per_atom": 0.2, "centre_eV": -2.6, "lower_mark_eV": -5.0, "upper_mark_eV": -0.6}, "Pt 5d": {"electrons_per_atom": 9.0, "centre_eV": -3.57, "lower_mark_eV": -5.3, "upper_mark_eV": -2.0}, "Ge 4s": {"electrons_per_atom": 1.4, "centre_eV": -9.52, "lower_mark_eV": -10.7, "upper_mark_eV": -3.4}, "Ge 4p": {"electrons_per_atom": 2.8, "centre_eV": -3.96, "lower_mark_eV": -6.4, "upper_mark_eV": -0.9}}, "states_at_the_fermi_level_per_eV_per_atom": 0.26, "mean_states_per_eV_per_atom_in_ranges_from_the_fermi_level": {"−1.5 to 0 eV": 0.39, "−0.3 to 0 eV": 0.28, "0 to 0.3 eV": 0.37, "0 to 1.5 eV": 0.48}, "shares_at_the_fermi_level_percent": {"La 5d": 29, "Pt 5d": 24, "Ge 4p": 24, "La 4f": 4, "Ge 4s": 2, "the rest": 17}, "states_at_the_fermi_level_per_eV_per_atom_of_its_element": {"La 5d": 0.31, "La 4f": 0.037, "Pt 5d": 0.13, "Ge 4s": 0.021, "Ge 4p": 0.25}}, "structure": {"cell": {"a": 7.679, "b": 6.952, "c": 5.987}, "sites": [["La", "4c", 0.0259, 0.25, 0.1531], ["Pt", "8d", 0.1795, 0.0514, 0.5806], ["Ge", "4c", 0.3719, 0.25, 0.85]], "relaxed_in": "r²SCAN", "starting_structure": "a calculated one from the Alexandria database"}, "ground_state": {"method": "r²SCAN", "program": "our DFT code", "energy_above_hull_meV_per_atom": 37, "magnetic_order": "none"}, "notes_on_the_results": {"notes": ["Within 1.5 eV of the Fermi level the density of states, per eV and atom and averaged over about 0.1 eV, is highest (0.68) at the upper end of that range. Within 1.5 eV of the Fermi level it is lowest (0.23) at −0.05 eV.", "The remaining notes are on the crystal's structure and ground state.", "Another structure of this formula, one built by analogy with a form of LaRh₂Ge, in space group Cmcm, lies 25 meV per atom below the crystal."]}, "run_times": {"this_property": ["Our DFT code, r²SCAN single point with density of states (16 atoms, 150 k-points, 990-point k-mesh for the density of states): 1.8 min on 16 vCPUs (Intel Xeon)."]}}